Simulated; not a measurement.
{"formula": "Cu3Ta7O19", "space_group": "P6_3/m", "property": "Seebeck coefficient against doping and temperature", "of": {"carriers": "holes"}, "method": {"name": "Boltzmann equation at a constant relaxation time, on HSE06's bands without spin–orbit coupling, as our own script fitted them to its levels and r²SCAN's", "program": "The DFT code and BoltzTraP2 26.3.1", "known_error": "In our only tests with gaps over 1 eV in r²SCAN, on three oxides and TiCoSb, whose gaps reach 2.2 eV, it fell short of all 14 measured coefficients, typically by a third. Those tests were with spin–orbit coupling. Our checks add no k-points between the lines that a note describes, so a value can occasionally be off by several times what they show, above all where many bands cross near an edge, as in a supercell."}, "notes": ["Each mass is that of one parabolic band with as many holes and the same conductivity or Seebeck coefficient.", "The values without an axis are for grains of all orientations side by side.", "While one sign of carrier conducts, the coefficient depends on how the relaxation time changes with energy, and not on its length. The second set of values has scattering in proportion to the density of states, which in doped crystals missed measurements by more, nearly always falling short, and sometimes had the wrong sign.", "Doping only moves the Fermi level in the static crystal's bands, which is crude at 10²¹ per cm³. Phonon drag and polarons are left out, and whether the crystal can be so doped or so heated isn't calculated.", "The remaining notes are on the crystal's structure and ground state.", "r²SCAN binds monovalent Cu in oxides too weakly against divalent Cu and the metal, by about 0.1 eV for each Cu atom in our test against measurement. So it makes Cu₂O unstable against CuO and Cu, though the real one is stable.", "r²SCAN puts Cu's and Ag's filled d levels too high, so such a compound's gap is typically 0.8 to 1.5 eV too narrow, and can close."], "caution": "Some of these results are doubtful; see the notes after them.", "values": {"net_doping_per_cm3": [1e+18, 1e+19, 1e+20, 1e+21], "seebeck_coefficient_microvolt_per_K": {"300 K": [668, 471, 277, 110], "600 K": [751, 553, 356, 164], "900 K": [786, 587, 389, 192]}, "seebeck_coefficient_with_scattering_by_density_of_states_microvolt_per_K": {"300 K": [603, 405, 214, 71], "600 K": [719, 521, 326, 157], "900 K": [791, 593, 397, 215]}, "seebeck_coefficient_by_axis_microvolt_per_K": {"a": {"300 K": [677, 479, 285, 114], "600 K": [756, 558, 360, 167], "900 K": [788, 590, 392, 194]}, "c": {"300 K": [null, null, null, null], "600 K": [null, null, null, null], "900 K": [null, null, null, null]}}, "conductivity_over_relaxation_time_1e18_per_ohm_m_s": {"300 K": [0.0087, 0.086, 0.84, 6.8], "600 K": [0.0064, 0.063, 0.63, 5.6], "900 K": [0.0052, 0.052, 0.51, 4.7]}, "conductivity_over_relaxation_time_by_axis_1e18_per_ohm_m_s": {"a": {"300 K": [0.012, 0.12, 1.1, 9.8], "600 K": [0.009, 0.09, 0.89, 8.0], "900 K": [0.0075, 0.075, 0.74, 6.9]}, "c": {"300 K": [null, null, null, null], "600 K": [null, null, null, null], "900 K": [null, null, null, null]}}, "fermi_level_below_the_valence_band_top_eV": {"300 K": [-0.14, -0.08, -0.02, 0.07], "600 K": [-0.34, -0.22, -0.1, 0.04], "900 K": [-0.56, -0.38, -0.2, 0.0]}, "conductivity_mass_in_electron_masses": {"300 K": [3.2, 3.3, 3.4, 4.1], "600 K": [4.4, 4.4, 4.5, 5.1], "900 K": [5.4, 5.4, 5.5, 6.0]}, "seebeck_mass_in_electron_masses": {"300 K": [3.9, 3.9, 3.9, 4.0], "600 K": [3.7, 3.7, 3.7, 3.5], "900 K": [3.2, 3.2, 3.2, 3.0]}, "highest_power_factor_over_relaxation_time_1e10_W_per_m_K2_s": {"300 K": 9.1, "600 K": 15, "900 K": 17}, "doping_at_that_power_factor_per_cm3": {"300 K": 5e+20, "600 K": 8e+20, "900 K": 1e+21}, "seebeck_coefficient_at_that_power_factor_microvolt_per_K": {"300 K": 156, "600 K": 180, "900 K": 192}, "gap_of_these_bands_eV": 2.45}, "structure": {"cell": {"a": 6.229, "c": 20.213}, "sites": [["Cu", "6g", 0.5, 0, 0], ["Ta", "2b", 0, 0, 0], ["Ta", "12i", 0.0295, 0.3354, 0.1566], ["O", "4e", 0, 0, 0.1623], ["O", "4f", "1/3", "2/3", 0.1376], ["O", "6h", 0.0749, 0.362, 0.25], ["O", "12i", 0.029, 0.2773, 0.0563], ["O", "12i", 0.0855, 0.4196, 0.6543]], "relaxed_in": "r²SCAN", "starting_structure": "a calculated one from the Materials Project"}, "ground_state": {"method": "r²SCAN", "program": "dft", "energy_above_hull_meV_per_atom": 20, "magnetic_order": "none"}, "notes_on_the_results": {"notes": ["The bands are r²SCAN's, corrected by a fit to HSE06's own levels at 33 k-points. Near the edges the fit misses a point that is left out of it by about 3 meV, on average.", "The bands have a gap of 2.45 eV, against a gap of 1.40 eV in r²SCAN.", "These bands leave out spin–orbit coupling, which in so large a cell could need more than the 108 GiB of memory that we gave a run. It would change the coefficient wherever it splits or moves a band's edge. In the DFT code's r²SCAN, the bands have a gap of 1.36 eV with it, and a gap of 1.40 eV without.", "The sums count the calculated bands' states within 1.2 eV of the band edges, with BoltzTraP2's limit on the Fermi function's argument (fd._FD_XMAX) set to 60. For the second set, our script finds the mean squared velocity at each energy in bins of 0.005 meV, on up to eight randomly shifted k-meshes.", "BoltzTraP2 interpolated the bands from 468 k-points that symmetry leaves distinct, and misses further points near the edges by about 1 meV. The crystal's lattice planes lie up to 20.2 Å apart, so each k-point near a band edge was put on a line of 16 across the zone, at right angles to those planes. As a check, the sums were repeated with lines of half as many, and with a Fourier series that is smoother from one line to the next, each time with other random shifts. That changes the given tables of Seebeck coefficients and conductivities by 4% or less, with a coefficient's size taken as at least 86 μV/K and at most 500. Any that it changes by over 5%, or doesn't give, is null, as is an axis's coefficient wherever its conductivity is. So is any mass or power factor that rests on one, or itself changes by over 10%, or whose best doping isn't settled.", "The highest power factor is sought among the dopings of 10¹⁷ to 10²¹ per cm³ that give the coefficient the carriers' own sign, and leave the Fermi level within 0.5 eV of the gap. At 900 K it is still rising at one of those limits."]}, "run_times": {"this_property": ["r²SCAN single point with band energies, 7 runs (58 atoms, 32 k-points): from 15 s (bands at 3 k-points) to 73 s (bands at 59 k-points) on 16 vCPUs (AMD EPYC), summing to 3.9 min.", "Gaussian-process model of a hybrid's correction to the bands, 3 runs: 2 s each on 4 vCPUs (AMD EPYC), summing to 6 s.", "HSE06 single point with band energies, 5 runs (58 atoms, 9 k-points, bands at 6 k-points, light settings): 39 to 44 s each on 32 vCPUs (AMD EPYC), summing to 3.4 min.", "r²SCAN single point with band energies, 6 runs (58 atoms, 32 k-points): from 59 s (bands at 55 k-points) to 2.3 min (bands at 54 k-points) on 16 vCPUs (Intel Xeon), summing to 11 min.", "BoltzTraP2, band interpolation and Boltzmann transport, 3 runs (58 atoms, 20 bands): from 21 s (260 irreducible k-points) to 49 s (468 irreducible k-points) on 4 vCPUs (AMD EPYC), summing to 1.8 min.", "Together these used 6.0 vCPU-hours."]}}